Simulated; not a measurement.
{"material": "amorphous La₀.₅Sc₀.₅O₁.₂₉N₀.₁₄ on GaN", "family": "amorphous insulators on GaN and silicon carbide", "design": {"channel": "GaN", "host": "Sc", "guest": "La", "share": 0.5, "nitrogen": 0.1}, "what": "one periodic stack of amorphous La₀.₅Sc₀.₅O₁.₂₉N₀.₁₄ and GaN(0001), with two interfaces", "formula": "Ga120La21Sc21H18N126O63", "method": "Quenched from the melt with the learned potential PET-MAD, and partly relaxed in r²SCAN with the channel's inner planes held. The barriers use this stack's line-up, HSE06 edges for the channel, and dielectric-dependent PBE0 edges for the vibrating glass. The channel is two mirrored halves, whose backs are capped with hydrogen and face each other across a gap.", "check_against_measurements": {"summary": "Barriers for holes were compared with 18 photoemission values from three groups, mostly of simple oxides on GaN. A change of insulator within one group's values was 0.63 eV off, against 1.03 eV for predicting no change, but among the metal oxides alone it was hardly better than predicting no change. Barriers for electrons failed the same check (1.6 eV off, no better than no change), and oxynitrides, the interface's own dipole and the other properties are unchecked.", "properties": {"barrier for holes": {"bar": "missed, with an error in a change of 0.63 eV, where 0.5 was allowed and predicting no change gives 1.03", "least_change_taken_as_resolved": "0.65 eV"}}, "failed": {"barrier for electrons": "an error in a change of 1.63 eV, against a bar of 0.50 and 1.60 for predicting no change"}}, "known_limit": "Against 12 measured cases on GaN and SiC, ten of this method's conduction edges were within about 0.8 eV, as often high as low. MgO's was about 3 eV too low, and that of an oxide of Al and Ti 1.5 eV too high. So a change in the barrier for electrons between insulators was no better than predicting none.", "caveats": ["By our own rule, a cell is partly crystallised if its cations' strongest Bragg peak is over half a perfect crystal's. Glassy ones have 0.15 to 0.4 of it, and some lie between.", "The hybrid's gaps of these glasses can miss those of real films by about 2 eV either way. Silica's is 9.9 eV against a measured 8.9 (Afanas'ev and Stesmans, 2000), and MgO's barriers on GaN are 2.3 eV for holes and 0.1 for electrons, against a measured 1.2 and 2.8 (Supardan and colleagues, 2019)."], "against_photoemission": "This very pair wasn't compared. In the check's La₂O₃ on GaN, the barrier for holes is 0.97 eV below one group's measured value. Nitrogen moves the valence edge, and this design may miss by another amount.", "quench_ps": 13.8, "partly_crystallised": false, "strongest_bragg_peak_of_the_cations": 0.197, "barriers_ev": {"electrons": 1.913, "holes": -0.631}, "r2scan_gap_at_one_k_point_ev": 1.083, "largest_force_left_ev_angstrom": 0.427, "structure_from_learned_potential": {"lattice_angstrom": [[9.567, 5.524, 0.0], [-9.567, 5.524, 0.0], [0.0, 0.0, 46.614]], "sites_fractional": [["Ga", 0.999, 0.5061, 0.6032], ["Ga", 0.1688, 0.836, 0.6034], ["Ga", 0.9976, 0.0042, 0.6052], ["Ga", 0.1655, 0.3344, 0.6014], ["Ga", 0.332, 0.6665, 0.6021], ["Ga", 0.3324, 0.1654, 0.6002], ["Ga", 0.4969, 0.4973, 0.5996], ["Ga", 0.6646, 0.8319, 0.5927], ["Ga", 0.498, 0.0007, 0.6049], ["Ga", 0.6658, 0.3385, 0.603], ["Ga", 0.8433, 0.6732, 0.5998], ["Ga", 0.8237, 0.1639, 0.6014], ["N", 0.1671, 0.669, 0.5887], ["N", 0.3341, 0.9983, 0.5883], ["N", 0.1633, 0.1667, 0.5881], ["N", 0.3324, 0.5018, 0.5875], ["N", 0.4987, 0.8355, 0.588], ["N", 0.4993, 0.3333, 0.5872], ["N", 0.6684, 0.6657, 0.5879], ["N", 0.8317, 0.0008, 0.5877], ["N", 0.6601, 0.1683, 0.589], ["N", 0.8329, 0.5007, 0.5876], ["N", 0.006, 0.8428, 0.5884], ["N", 0.995, 0.3335, 0.5899], ["Ga", 0.1661, 0.6671, 0.5466], ["Ga", 0.3333, 0.9992, 0.5465], ["Ga", 0.166, 0.1664, 0.5464], ["Ga", 0.3327, 0.5001, 0.5458], ["Ga", 0.4973, 0.8341, 0.5454], ["Ga", 0.5003, 0.3325, 0.5457], ["Ga", 0.6671, 0.6645, 0.5448], ["Ga", 0.8363, 0.0025, 0.5452], ["Ga", 0.6649, 0.1668, 0.5468], ["Ga", 0.8332, 0.4989, 0.546], ["Ga", 0.0023, 0.8359, 0.5465], ["Ga", 0.9995, 0.334, 0.5468], ["N", 0.0, 0.5, 0.5325], ["N", 0.1667, 0.8333, 0.5325], ["N", 0.0, 0.0, 0.5325], ["N", 0.1667, 0.3333, 0.5325], ["N", 0.3333, 0.6667, 0.5325], ["N", 0.3333, 0.1667, 0.5325], ["N", 0.5, 0.5, 0.5325], ["N", 0.6667, 0.8333, 0.5325], ["N", 0.5, 0.0, 0.5325], ["N", 0.6667, 0.3333, 0.5325], ["N", 0.8333, 0.6667, 0.5325], ["N", 0.8333, 0.1667, 0.5325], ["Ga", 0.0, 0.5, 0.4905], ["Ga", 0.1667, 0.8333, 0.4905], ["Ga", 0.0, 0.0, 0.4905], ["Ga", 0.1667, 0.3333, 0.4905], ["Ga", 0.3333, 0.6667, 0.4905], ["Ga", 0.3333, 0.1667, 0.4905], ["Ga", 0.5, 0.5, 0.4905], ["Ga", 0.6667, 0.8333, 0.4905], ["Ga", 0.5, 0.0, 0.4905], ["Ga", 0.6667, 0.3333, 0.4905], ["Ga", 0.8333, 0.6667, 0.4905], ["Ga", 0.8333, 0.1667, 0.4905], ["N", 0.1667, 0.6667, 0.4767], ["N", 0.3333, 1.0, 0.4767], ["N", 0.1667, 0.1667, 0.4767], ["N", 0.3333, 0.5, 0.4767], ["N", 0.5, 0.8333, 0.4767], ["N", 0.5, 0.3333, 0.4767], ["N", 0.6667, 0.6667, 0.4767], ["N", 0.8333, 1.0, 0.4767], ["N", 0.6667, 0.1667, 0.4767], ["N", 0.8333, 0.5, 0.4767], ["N", 0.0, 0.8333, 0.4767], ["N", 1.0, 0.3333, 0.4767], ["Ga", 0.1667, 0.6667, 0.4348], ["Ga", 0.3333, 1.0, 0.4348], ["Ga", 0.1667, 0.1667, 0.4348], ["Ga", 0.3333, 0.5, 0.4348], ["Ga", 0.5, 0.8333, 0.4348], ["Ga", 0.5, 0.3333, 0.4348], ["Ga", 0.6667, 0.6667, 0.4348], ["Ga", 0.8333, 1.0, 0.4348], ["Ga", 0.6667, 0.1667, 0.4348], ["Ga", 0.8333, 0.5, 0.4348], ["Ga", 0.0, 0.8333, 0.4348], ["Ga", 1.0, 0.3333, 0.4348], ["N", 0.0, 0.5, 0.421], ["N", 0.1667, 0.8333, 0.421], ["N", 0.0, 0.0, 0.421], ["N", 0.1667, 0.3333, 0.421], ["N", 0.3333, 0.6667, 0.421], ["N", 0.3333, 0.1667, 0.421], ["N", 0.5, 0.5, 0.421], ["N", 0.6667, 0.8333, 0.421], ["N", 0.5, 0.0, 0.421], ["N", 0.6667, 0.3333, 0.421], ["N", 0.8333, 0.6667, 0.421], ["N", 0.8333, 0.1667, 0.421], ["Ga", 0.0, 0.5, 0.379], ["Ga", 0.1667, 0.8333, 0.379], ["Ga", 0.0, 0.0, 0.379], ["Ga", 0.1667, 0.3333, 0.379], ["Ga", 0.3333, 0.6667, 0.379], ["Ga", 0.3333, 0.1667, 0.379], ["Ga", 0.5, 0.5, 0.379], ["Ga", 0.6667, 0.8333, 0.379], ["Ga", 0.5, 0.0, 0.379], ["Ga", 0.6667, 0.3333, 0.379], ["Ga", 0.8333, 0.6667, 0.379], ["Ga", 0.8333, 0.1667, 0.379], ["N", 0.1667, 0.6667, 0.3653], ["N", 0.3333, 1.0, 0.3653], ["N", 0.1667, 0.1667, 0.3653], ["N", 0.3333, 0.5, 0.3653], ["N", 0.5, 0.8333, 0.3653], ["N", 0.5, 0.3333, 0.3653], ["N", 0.6667, 0.6667, 0.3653], ["N", 0.8333, 1.0, 0.3653], ["N", 0.6667, 0.1667, 0.3653], ["N", 0.8333, 0.5, 0.3653], ["N", 0.0, 0.8333, 0.3653], ["N", 1.0, 0.3333, 0.3653], ["H", 0.3333, 1.0, 0.3434], ["H", 0.1667, 0.1667, 0.3434], ["H", 0.3333, 0.5, 0.3434], ["H", 0.5, 0.8333, 0.3434], ["H", 0.6667, 0.6667, 0.3434], ["H", 0.6667, 0.1667, 0.3434], ["H", 0.8333, 0.5, 0.3434], ["H", 0.0, 0.8333, 0.3434], ["H", 1.0, 0.3333, 0.3434], ["Ga", 0.0003, 0.4957, 0.0072], ["Ga", 0.1691, 0.832, 0.0078], ["Ga", 0.0071, 0.9998, 0.9981], ["Ga", 0.1716, 0.336, 0.0012], ["Ga", 0.3412, 0.6674, 0.9982], ["Ga", 0.3373, 0.1657, 0.0085], ["Ga", 0.5042, 0.4929, 0.0009], ["Ga", 0.6628, 0.8204, 0.0022], ["Ga", 0.509, 0.9996, 0.9942], ["Ga", 0.6725, 0.3277, 0.9963], ["Ga", 0.8448, 0.6693, 0.9983], ["Ga", 0.839, 0.1651, 0.9993], ["N", 0.1703, 0.6645, 0.0131], ["N", 0.3387, 0.9975, 0.0132], ["N", 0.1693, 0.166, 0.0139], ["N", 0.3402, 0.5017, 0.0142], ["N", 0.5008, 0.8341, 0.0134], ["N", 0.5079, 0.328, 0.0144], ["N", 0.6729, 0.6572, 0.0142], ["N", 0.8371, 0.9934, 0.0132], ["N", 0.6705, 0.1644, 0.013], ["N", 0.8339, 0.4971, 0.0131], ["N", 0.0053, 0.8361, 0.0146], ["N", 0.0046, 0.3324, 0.0152], ["Ga", 0.1687, 0.6656, 0.0572], ["Ga", 0.3367, 0.9999, 0.0571], ["Ga", 0.1645, 0.1661, 0.0566], ["Ga", 0.3348, 0.5009, 0.0557], ["Ga", 0.5004, 0.8345, 0.0551], ["Ga", 0.5038, 0.3353, 0.0567], ["Ga", 0.6676, 0.6657, 0.0558], ["Ga", 0.8334, 0.9993, 0.0552], ["Ga", 0.6669, 0.1663, 0.0545], ["Ga", 0.8307, 0.4992, 0.0559], ["Ga", 0.998, 0.8338, 0.0566], ["Ga", 0.9995, 0.3309, 0.057], ["N", 0.0, 0.5, 0.0694], ["N", 0.1667, 0.8333, 0.0694], ["N", 0.0, 0.0, 0.0694], ["N", 0.1667, 0.3333, 0.0694], ["N", 0.3333, 0.6667, 0.0694], ["N", 0.3333, 0.1667, 0.0694], ["N", 0.5, 0.5, 0.0694], ["N", 0.6667, 0.8333, 0.0694], ["N", 0.5, 0.0, 0.0694], ["N", 0.6667, 0.3333, 0.0694], ["N", 0.8333, 0.6667, 0.0694], ["N", 0.8333, 0.1667, 0.0694], ["Ga", 0.0, 0.5, 0.1114], ["Ga", 0.1667, 0.8333, 0.1114], ["Ga", 0.0, 0.0, 0.1114], ["Ga", 0.1667, 0.3333, 0.1114], ["Ga", 0.3333, 0.6667, 0.1114], ["Ga", 0.3333, 0.1667, 0.1114], ["Ga", 0.5, 0.5, 0.1114], ["Ga", 0.6667, 0.8333, 0.1114], ["Ga", 0.5, 0.0, 0.1114], ["Ga", 0.6667, 0.3333, 0.1114], ["Ga", 0.8333, 0.6667, 0.1114], ["Ga", 0.8333, 0.1667, 0.1114], ["N", 0.1667, 0.6667, 0.1252], ["N", 0.3333, 1.0, 0.1252], ["N", 0.1667, 0.1667, 0.1252], ["N", 0.3333, 0.5, 0.1252], ["N", 0.5, 0.8333, 0.1252], ["N", 0.5, 0.3333, 0.1252], ["N", 0.6667, 0.6667, 0.1252], ["N", 0.8333, 1.0, 0.1252], ["N", 0.6667, 0.1667, 0.1252], ["N", 0.8333, 0.5, 0.1252], ["N", 0.0, 0.8333, 0.1252], ["N", 1.0, 0.3333, 0.1252], ["Ga", 0.1667, 0.6667, 0.1671], ["Ga", 0.3333, 1.0, 0.1671], ["Ga", 0.1667, 0.1667, 0.1671], ["Ga", 0.3333, 0.5, 0.1671], ["Ga", 0.5, 0.8333, 0.1671], ["Ga", 0.5, 0.3333, 0.1671], ["Ga", 0.6667, 0.6667, 0.1671], ["Ga", 0.8333, 1.0, 0.1671], ["Ga", 0.6667, 0.1667, 0.1671], ["Ga", 0.8333, 0.5, 0.1671], ["Ga", 0.0, 0.8333, 0.1671], ["Ga", 1.0, 0.3333, 0.1671], ["N", 0.0, 0.5, 0.1809], ["N", 0.1667, 0.8333, 0.1809], ["N", 0.0, 0.0, 0.1809], ["N", 0.1667, 0.3333, 0.1809], ["N", 0.3333, 0.6667, 0.1809], ["N", 0.3333, 0.1667, 0.1809], ["N", 0.5, 0.5, 0.1809], ["N", 0.6667, 0.8333, 0.1809], ["N", 0.5, 0.0, 0.1809], ["N", 0.6667, 0.3333, 0.1809], ["N", 0.8333, 0.6667, 0.1809], ["N", 0.8333, 0.1667, 0.1809], ["Ga", 0.0, 0.5, 0.2229], ["Ga", 0.1667, 0.8333, 0.2229], ["Ga", 0.0, 0.0, 0.2229], ["Ga", 0.1667, 0.3333, 0.2229], ["Ga", 0.3333, 0.6667, 0.2229], ["Ga", 0.3333, 0.1667, 0.2229], ["Ga", 0.5, 0.5, 0.2229], ["Ga", 0.6667, 0.8333, 0.2229], ["Ga", 0.5, 0.0, 0.2229], ["Ga", 0.6667, 0.3333, 0.2229], ["Ga", 0.8333, 0.6667, 0.2229], ["Ga", 0.8333, 0.1667, 0.2229], ["N", 0.1667, 0.6667, 0.2366], ["N", 0.3333, 1.0, 0.2366], ["N", 0.1667, 0.1667, 0.2366], ["N", 0.3333, 0.5, 0.2366], ["N", 0.5, 0.8333, 0.2366], ["N", 0.5, 0.3333, 0.2366], ["N", 0.6667, 0.6667, 0.2366], ["N", 0.8333, 1.0, 0.2366], ["N", 0.6667, 0.1667, 0.2366], ["N", 0.8333, 0.5, 0.2366], ["N", 0.0, 0.8333, 0.2366], ["N", 1.0, 0.3333, 0.2366], ["H", 0.3333, 1.0, 0.2585], ["H", 0.1667, 0.1667, 0.2585], ["H", 0.3333, 0.5, 0.2585], ["H", 0.5, 0.8333, 0.2585], ["H", 0.6667, 0.6667, 0.2585], ["H", 0.6667, 0.1667, 0.2585], ["H", 0.8333, 0.5, 0.2585], ["H", 0.0, 0.8333, 0.2585], ["H", 1.0, 0.3333, 0.2585], ["O", 0.3359, 0.6589, 0.9593], ["O", 0.2493, 0.7749, 0.9019], ["Sc", 0.6974, 0.1587, 0.9383], ["O", 0.3582, 0.6843, 0.6411], ["La", 0.8204, 0.0222, 0.8681], ["N", 0.883, 0.6266, 0.8962], ["La", 0.7578, 0.5039, 0.7445], ["Sc", 0.2318, 0.8821, 0.8065], ["Sc", 0.8801, 0.8094, 0.7842], ["N", 0.9789, 0.0123, 0.6456], ["O", 0.159, 0.6794, 0.6957], ["La", 0.9716, 0.324, 0.6648], ["O", 0.7816, 0.2675, 0.6991], ["O", 0.6848, 0.7484, 0.666], ["N", 0.0223, 0.5328, 0.8461], ["Sc", 0.3387, 0.8213, 0.6694], ["La", 0.1894, 0.8774, 0.7346], ["O", 0.6073, 0.602, 0.853], ["O", 0.9641, 0.9257, 0.8803], ["Sc", 0.0113, 0.6787, 0.6693], ["O", 0.0139, 0.9989, 0.9581], ["La", 0.8342, 0.8157, 0.7117], ["O", 0.8486, 0.6274, 0.8024], ["O", 0.434, 0.5882, 0.8065], ["O", 0.7364, 0.9916, 0.9156], ["O", 0.7383, 0.858, 0.818], ["La", 0.6989, 0.5846, 0.9309], ["O", 0.9509, 0.7732, 0.7481], ["O", 0.7777, 0.9948, 0.7022], ["O", 0.6776, 0.6818, 0.752], ["La", 0.1318, 0.3826, 0.8458], ["Sc", 0.288, 0.6458, 0.7919], ["O", 0.269, 0.3757, 0.9085], ["O", 0.7497, 0.1316, 0.8327], ["Sc", 0.4872, 0.547, 0.7694], ["O", 0.397, 0.4645, 0.6923], ["O", 0.0363, 0.1471, 0.8319], ["O", 0.2496, 0.1693, 0.6898], ["O", 0.3739, 0.0871, 0.8184], ["La", 0.5712, 0.1786, 0.6772], ["O", 0.8661, 0.6733, 0.6387], ["O", 0.3367, 0.5939, 0.8638], ["O", 0.3084, 0.3876, 0.7513], ["O", 0.5111, 0.6289, 0.9149], ["O", 0.1325, 0.6944, 0.7836], ["La", 0.4739, 0.8241, 0.9191], ["La", 0.0757, 0.8223, 0.9179], ["O", 0.5517, 0.3035, 0.7255], ["La", 0.8695, 0.2139, 0.7372], ["O", 0.0702, 0.9298, 0.8028], ["La", 0.5306, 0.8895, 0.7349], ["Sc", 0.1472, 0.0065, 0.6621], ["Sc", 0.9738, 0.5217, 0.8005], ["O", 0.1238, 0.4487, 0.7974], ["O", 0.5493, 0.4009, 0.9015], ["Sc", 0.3557, 0.2727, 0.7243], ["Sc", 0.7881, 0.9682, 0.6596], ["O", 0.8548, 0.3918, 0.7667], ["La", 0.1875, 0.0771, 0.8553], ["La", 0.4457, 0.2077, 0.927], ["N", 0.5049, 0.0158, 0.9546], ["Sc", 0.3199, 0.3215, 0.6594], ["O", 0.1796, 0.3458, 0.9627], ["La", 0.8276, 0.3975, 0.8776], ["La", 0.1523, 0.1695, 0.783], ["O", 0.3735, 0.9202, 0.7679], ["La", 0.5391, 0.0805, 0.8509], ["Sc", 0.6981, 0.5502, 0.6585], ["O", 0.3952, 0.6714, 0.7553], ["O", 0.897, 0.6887, 0.9609], ["Sc", 0.3561, 0.5006, 0.9433], ["O", 0.3296, 0.1624, 0.6395], ["O", 0.5681, 0.8875, 0.8674], ["O", 0.5442, 0.4057, 0.785], ["O", 0.6559, 0.7891, 0.9634], ["O", 0.7891, 0.134, 0.6408], ["O", 0.1773, 0.3496, 0.641], ["La", 0.5001, 0.1644, 0.7726], ["O", 0.6785, 0.3292, 0.9568], ["O", 0.2396, 0.068, 0.9042], ["Sc", 0.8137, 0.9611, 0.9502], ["O", 0.8107, 0.5884, 0.6944], ["O", 0.6156, 0.1729, 0.8991], ["O", 0.0493, 0.8627, 0.6926], ["O", 0.0614, 0.3229, 0.7091], ["Sc", 0.4782, 0.6383, 0.6655], ["Sc", 0.2166, 0.7047, 0.861], ["N", 0.8611, 0.1626, 0.9603], ["N", 0.28, 0.1112, 0.7533], ["O", 0.6487, 0.3339, 0.8431], ["O", 0.92, 0.0367, 0.7689], ["O", 0.4869, 0.985, 0.6444], ["O", 0.0048, 0.522, 0.6428], ["O", 0.4862, 0.4482, 0.9625], ["O", 0.3524, 0.7907, 0.8248], ["O", 0.3521, 0.3311, 0.8482], ["O", 0.1566, 0.8469, 0.8498], ["La", 0.8874, 0.7192, 0.8509], ["O", 0.4371, 0.7389, 0.6954], ["Sc", 0.544, 0.4216, 0.8283], ["Sc", 0.7868, 0.0384, 0.7996], ["Sc", 0.4369, 0.4836, 0.8819], ["O", 0.4102, 0.9678, 0.7033], ["O", 0.6735, 0.0638, 0.7685], ["O", 0.6658, 0.3621, 0.6427], ["Sc", 0.5212, 0.7255, 0.8395], ["La", 0.0621, 0.21, 0.9249], ["La", 0.2494, 0.53, 0.7188], ["O", 0.9595, 0.2665, 0.8859], ["O", 0.4985, 0.4919, 0.6397], ["O", 0.1753, 0.84, 0.6442]]}, "structure_after_r2scan": {"lattice_angstrom": [[9.567, 5.524, 0.0], [-9.567, 5.524, 0.0], [0.0, 0.0, 46.614]], "sites_fractional": [["Ga", 0.9957, 0.5066, 0.6032], ["Ga", 0.1643, 0.8357, 0.6038], ["Ga", 0.9957, 0.0033, 0.6049], ["Ga", 0.158, 0.3335, 0.6021], ["Ga", 0.3281, 0.6669, 0.6019], ["Ga", 0.3289, 0.1658, 0.6013], ["Ga", 0.4904, 0.4949, 0.6002], ["Ga", 0.6622, 0.8311, 0.5939], ["Ga", 0.495, 0.0021, 0.6056], ["Ga", 0.6628, 0.3381, 0.6032], ["Ga", 0.8388, 0.6718, 0.6001], ["Ga", 0.8205, 0.1613, 0.6005], ["N", 0.1637, 0.6697, 0.5886], ["N", 0.3302, 0.9988, 0.5887], ["N", 0.1614, 0.1684, 0.5882], ["N", 0.3271, 0.5008, 0.5877], ["N", 0.4969, 0.8364, 0.5884], ["N", 0.4958, 0.3326, 0.5874], ["N", 0.6632, 0.6635, 0.5881], ["N", 0.8294, 0.9989, 0.587], ["N", 0.6567, 0.1679, 0.5887], ["N", 0.8295, 0.5006, 0.5874], ["N", 0.0021, 0.8403, 0.5881], ["N", 0.9902, 0.3336, 0.5892], ["Ga", 0.1655, 0.6673, 0.5468], ["Ga", 0.3328, 0.9994, 0.5471], ["Ga", 0.166, 0.1668, 0.5468], ["Ga", 0.3319, 0.4997, 0.5462], ["Ga", 0.4974, 0.8345, 0.546], ["Ga", 0.4997, 0.3322, 0.5462], ["Ga", 0.6666, 0.6644, 0.5454], ["Ga", 0.8357, 0.0017, 0.5453], ["Ga", 0.664, 0.1668, 0.547], ["Ga", 0.8328, 0.4989, 0.5463], ["Ga", 0.0018, 0.8355, 0.5467], ["Ga", 0.9991, 0.3341, 0.547], ["N", 0.0, 0.5, 0.5325], ["N", 0.1667, 0.8333, 0.5325], ["N", 0.0, 0.0, 0.5325], ["N", 0.1667, 0.3333, 0.5325], ["N", 0.3333, 0.6667, 0.5325], ["N", 0.3333, 0.1667, 0.5325], ["N", 0.5, 0.5, 0.5325], ["N", 0.6667, 0.8333, 0.5325], ["N", 0.5, 0.0, 0.5325], ["N", 0.6667, 0.3333, 0.5325], ["N", 0.8333, 0.6667, 0.5325], ["N", 0.8333, 0.1667, 0.5325], ["Ga", 0.0, 0.5, 0.4905], ["Ga", 0.1667, 0.8333, 0.4905], ["Ga", 0.0, 0.0, 0.4905], ["Ga", 0.1667, 0.3333, 0.4905], ["Ga", 0.3333, 0.6667, 0.4905], ["Ga", 0.3333, 0.1667, 0.4905], ["Ga", 0.5, 0.5, 0.4905], ["Ga", 0.6667, 0.8333, 0.4905], ["Ga", 0.5, 0.0, 0.4905], ["Ga", 0.6667, 0.3333, 0.4905], ["Ga", 0.8333, 0.6667, 0.4905], ["Ga", 0.8333, 0.1667, 0.4905], ["N", 0.1667, 0.6667, 0.4767], ["N", 0.3333, 1.0, 0.4767], ["N", 0.1667, 0.1667, 0.4767], ["N", 0.3333, 0.5, 0.4767], ["N", 0.5, 0.8333, 0.4767], ["N", 0.5, 0.3333, 0.4767], ["N", 0.6667, 0.6667, 0.4767], ["N", 0.8333, 1.0, 0.4767], ["N", 0.6667, 0.1667, 0.4767], ["N", 0.8333, 0.5, 0.4767], ["N", 0.0, 0.8333, 0.4767], ["N", 1.0, 0.3333, 0.4767], ["Ga", 0.1667, 0.6667, 0.4348], ["Ga", 0.3333, 1.0, 0.4348], ["Ga", 0.1667, 0.1667, 0.4348], ["Ga", 0.3333, 0.5, 0.4348], ["Ga", 0.5, 0.8333, 0.4348], ["Ga", 0.5, 0.3333, 0.4348], ["Ga", 0.6667, 0.6667, 0.4348], ["Ga", 0.8333, 1.0, 0.4348], ["Ga", 0.6667, 0.1667, 0.4348], ["Ga", 0.8333, 0.5, 0.4348], ["Ga", 0.0, 0.8333, 0.4348], ["Ga", 1.0, 0.3333, 0.4348], ["N", 0.0, 0.5, 0.421], ["N", 0.1667, 0.8333, 0.421], ["N", 0.0, 0.0, 0.421], ["N", 0.1667, 0.3333, 0.421], ["N", 0.3333, 0.6667, 0.421], ["N", 0.3333, 0.1667, 0.421], ["N", 0.5, 0.5, 0.421], ["N", 0.6667, 0.8333, 0.421], ["N", 0.5, 0.0, 0.421], ["N", 0.6667, 0.3333, 0.421], ["N", 0.8333, 0.6667, 0.421], ["N", 0.8333, 0.1667, 0.421], ["Ga", 0.0, 0.5, 0.379], ["Ga", 0.1667, 0.8333, 0.379], ["Ga", 0.0, 0.0, 0.379], ["Ga", 0.1667, 0.3333, 0.379], ["Ga", 0.3333, 0.6667, 0.379], ["Ga", 0.3333, 0.1667, 0.379], ["Ga", 0.5, 0.5, 0.379], ["Ga", 0.6667, 0.8333, 0.379], ["Ga", 0.5, 0.0, 0.379], ["Ga", 0.6667, 0.3333, 0.379], ["Ga", 0.8333, 0.6667, 0.379], ["Ga", 0.8333, 0.1667, 0.379], ["N", 0.1667, 0.6667, 0.3653], ["N", 0.3333, 1.0, 0.3653], ["N", 0.1667, 0.1667, 0.3653], ["N", 0.3333, 0.5, 0.3653], ["N", 0.5, 0.8333, 0.3653], ["N", 0.5, 0.3333, 0.3653], ["N", 0.6667, 0.6667, 0.3653], ["N", 0.8333, 1.0, 0.3653], ["N", 0.6667, 0.1667, 0.3653], ["N", 0.8333, 0.5, 0.3653], ["N", 0.0, 0.8333, 0.3653], ["N", 1.0, 0.3333, 0.3653], ["H", 0.3333, 1.0, 0.3434], ["H", 0.1667, 0.1667, 0.3434], ["H", 0.3333, 0.5, 0.3434], ["H", 0.5, 0.8333, 0.3434], ["H", 0.6667, 0.6667, 0.3434], ["H", 0.6667, 0.1667, 0.3434], ["H", 0.8333, 0.5, 0.3434], ["H", 0.0, 0.8333, 0.3434], ["H", 1.0, 0.3333, 0.3434], ["Ga", 0.0008, 0.498, 0.006], ["Ga", 0.1668, 0.8329, 0.0061], ["Ga", 0.0042, 0.0016, 0.9978], ["Ga", 0.1726, 0.3381, 0.0005], ["Ga", 0.3425, 0.6714, 0.9983], ["Ga", 0.3366, 0.1666, 0.0078], ["Ga", 0.5038, 0.4953, 0.0006], ["Ga", 0.6703, 0.8286, 0.0002], ["Ga", 0.5094, 0.0041, 0.9937], ["Ga", 0.6749, 0.3312, 0.9964], ["Ga", 0.8466, 0.6724, 0.9985], ["Ga", 0.8392, 0.1638, 0.9975], ["N", 0.1706, 0.6669, 0.0133], ["N", 0.3373, 0.998, 0.0134], ["N", 0.1693, 0.168, 0.0139], ["N", 0.3405, 0.5043, 0.0143], ["N", 0.5055, 0.8376, 0.0127], ["N", 0.5076, 0.3298, 0.0141], ["N", 0.6732, 0.6611, 0.0137], ["N", 0.8385, 0.9973, 0.0138], ["N", 0.6732, 0.1676, 0.0127], ["N", 0.8355, 0.5001, 0.0136], ["N", 0.0055, 0.8393, 0.015], ["N", 0.0045, 0.334, 0.0143], ["Ga", 0.1685, 0.6662, 0.0567], ["Ga", 0.3362, 0.9995, 0.0565], ["Ga", 0.1644, 0.1662, 0.0561], ["Ga", 0.3346, 0.5011, 0.0555], ["Ga", 0.5015, 0.8351, 0.0544], ["Ga", 0.5037, 0.3353, 0.0562], ["Ga", 0.6676, 0.6664, 0.0552], ["Ga", 0.8335, 0.9997, 0.055], ["Ga", 0.6674, 0.1665, 0.054], ["Ga", 0.8312, 0.4995, 0.0556], ["Ga", 0.9985, 0.8344, 0.0563], ["Ga", 0.9993, 0.3311, 0.0561], ["N", 0.0, 0.5, 0.0694], ["N", 0.1667, 0.8333, 0.0694], ["N", 0.0, 0.0, 0.0694], ["N", 0.1667, 0.3333, 0.0694], ["N", 0.3333, 0.6667, 0.0694], ["N", 0.3333, 0.1667, 0.0694], ["N", 0.5, 0.5, 0.0694], ["N", 0.6667, 0.8333, 0.0694], ["N", 0.5, 0.0, 0.0694], ["N", 0.6667, 0.3333, 0.0694], ["N", 0.8333, 0.6667, 0.0694], ["N", 0.8333, 0.1667, 0.0694], ["Ga", 0.0, 0.5, 0.1114], ["Ga", 0.1667, 0.8333, 0.1114], ["Ga", 0.0, 0.0, 0.1114], ["Ga", 0.1667, 0.3333, 0.1114], ["Ga", 0.3333, 0.6667, 0.1114], ["Ga", 0.3333, 0.1667, 0.1114], ["Ga", 0.5, 0.5, 0.1114], ["Ga", 0.6667, 0.8333, 0.1114], ["Ga", 0.5, 0.0, 0.1114], ["Ga", 0.6667, 0.3333, 0.1114], ["Ga", 0.8333, 0.6667, 0.1114], ["Ga", 0.8333, 0.1667, 0.1114], ["N", 0.1667, 0.6667, 0.1252], ["N", 0.3333, 1.0, 0.1252], ["N", 0.1667, 0.1667, 0.1252], ["N", 0.3333, 0.5, 0.1252], ["N", 0.5, 0.8333, 0.1252], ["N", 0.5, 0.3333, 0.1252], ["N", 0.6667, 0.6667, 0.1252], ["N", 0.8333, 1.0, 0.1252], ["N", 0.6667, 0.1667, 0.1252], ["N", 0.8333, 0.5, 0.1252], ["N", 0.0, 0.8333, 0.1252], ["N", 1.0, 0.3333, 0.1252], ["Ga", 0.1667, 0.6667, 0.1671], ["Ga", 0.3333, 1.0, 0.1671], ["Ga", 0.1667, 0.1667, 0.1671], ["Ga", 0.3333, 0.5, 0.1671], ["Ga", 0.5, 0.8333, 0.1671], ["Ga", 0.5, 0.3333, 0.1671], ["Ga", 0.6667, 0.6667, 0.1671], ["Ga", 0.8333, 1.0, 0.1671], ["Ga", 0.6667, 0.1667, 0.1671], ["Ga", 0.8333, 0.5, 0.1671], ["Ga", 0.0, 0.8333, 0.1671], ["Ga", 1.0, 0.3333, 0.1671], ["N", 0.0, 0.5, 0.1809], ["N", 0.1667, 0.8333, 0.1809], ["N", 0.0, 0.0, 0.1809], ["N", 0.1667, 0.3333, 0.1809], ["N", 0.3333, 0.6667, 0.1809], ["N", 0.3333, 0.1667, 0.1809], ["N", 0.5, 0.5, 0.1809], ["N", 0.6667, 0.8333, 0.1809], ["N", 0.5, 0.0, 0.1809], ["N", 0.6667, 0.3333, 0.1809], ["N", 0.8333, 0.6667, 0.1809], ["N", 0.8333, 0.1667, 0.1809], ["Ga", 0.0, 0.5, 0.2229], ["Ga", 0.1667, 0.8333, 0.2229], ["Ga", 0.0, 0.0, 0.2229], ["Ga", 0.1667, 0.3333, 0.2229], ["Ga", 0.3333, 0.6667, 0.2229], ["Ga", 0.3333, 0.1667, 0.2229], ["Ga", 0.5, 0.5, 0.2229], ["Ga", 0.6667, 0.8333, 0.2229], ["Ga", 0.5, 0.0, 0.2229], ["Ga", 0.6667, 0.3333, 0.2229], ["Ga", 0.8333, 0.6667, 0.2229], ["Ga", 0.8333, 0.1667, 0.2229], ["N", 0.1667, 0.6667, 0.2366], ["N", 0.3333, 1.0, 0.2366], ["N", 0.1667, 0.1667, 0.2366], ["N", 0.3333, 0.5, 0.2366], ["N", 0.5, 0.8333, 0.2366], ["N", 0.5, 0.3333, 0.2366], ["N", 0.6667, 0.6667, 0.2366], ["N", 0.8333, 1.0, 0.2366], ["N", 0.6667, 0.1667, 0.2366], ["N", 0.8333, 0.5, 0.2366], ["N", 0.0, 0.8333, 0.2366], ["N", 1.0, 0.3333, 0.2366], ["H", 0.3333, 1.0, 0.2585], ["H", 0.1667, 0.1667, 0.2585], ["H", 0.3333, 0.5, 0.2585], ["H", 0.5, 0.8333, 0.2585], ["H", 0.6667, 0.6667, 0.2585], ["H", 0.6667, 0.1667, 0.2585], ["H", 0.8333, 0.5, 0.2585], ["H", 0.0, 0.8333, 0.2585], ["H", 1.0, 0.3333, 0.2585], ["O", 0.3341, 0.6665, 0.9597], ["O", 0.2412, 0.806, 0.9041], ["Sc", 0.695, 0.1623, 0.9372], ["O", 0.3466, 0.6851, 0.6406], ["La", 0.8105, 0.0638, 0.8691], ["N", 0.8748, 0.6632, 0.8968], ["La", 0.7167, 0.5061, 0.7478], ["Sc", 0.1893, 0.9025, 0.8114], ["Sc", 0.8317, 0.805, 0.7877], ["N", 0.9753, 0.0063, 0.6445], ["O", 0.1436, 0.6789, 0.6956], ["La", 0.9329, 0.3199, 0.665], ["O", 0.7406, 0.2468, 0.6983], ["O", 0.6705, 0.7478, 0.6635], ["N", 0.0104, 0.5605, 0.8481], ["Sc", 0.3239, 0.822, 0.6694], ["La", 0.1576, 0.8722, 0.7375], ["O", 0.6039, 0.6389, 0.8535], ["O", 0.9356, 0.9695, 0.8967], ["Sc", 0.995, 0.6786, 0.6702], ["O", 0.0175, 0.0021, 0.9586], ["La", 0.8086, 0.8088, 0.7128], ["O", 0.7907, 0.629, 0.8084], ["O", 0.4062, 0.6252, 0.8074], ["O", 0.703, 0.001, 0.9153], ["O", 0.7138, 0.8751, 0.8163], ["La", 0.7007, 0.6053, 0.9326], ["O", 0.9159, 0.7771, 0.7516], ["O", 0.7752, 0.9939, 0.7017], ["O", 0.6447, 0.7003, 0.7547], ["La", 0.1387, 0.428, 0.8457], ["Sc", 0.2731, 0.698, 0.7909], ["O", 0.2656, 0.3998, 0.9061], ["O", 0.7333, 0.156, 0.8312], ["Sc", 0.451, 0.5619, 0.7715], ["O", 0.3766, 0.4639, 0.6924], ["O", 0.0483, 0.1839, 0.8403], ["O", 0.2381, 0.1694, 0.6908], ["O", 0.34, 0.1056, 0.8197], ["La", 0.5299, 0.1804, 0.6787], ["O", 0.853, 0.6706, 0.6388], ["O", 0.3341, 0.6308, 0.8671], ["O", 0.2795, 0.3917, 0.753], ["O", 0.5113, 0.6473, 0.9161], ["O", 0.0967, 0.7214, 0.7868], ["La", 0.4575, 0.8333, 0.9173], ["La", 0.0695, 0.8551, 0.9204], ["O", 0.5198, 0.3002, 0.7278], ["La", 0.8508, 0.2375, 0.739], ["O", 0.0203, 0.9344, 0.8073], ["La", 0.512, 0.895, 0.7336], ["Sc", 0.1359, 0.0032, 0.6636], ["Sc", 0.955, 0.5376, 0.8033], ["O", 0.11, 0.4882, 0.7986], ["O", 0.552, 0.4231, 0.9019], ["Sc", 0.3254, 0.2722, 0.7267], ["Sc", 0.7862, 0.9665, 0.6598], ["O", 0.8317, 0.4123, 0.7685], ["La", 0.2068, 0.1327, 0.8595], ["La", 0.4527, 0.2317, 0.9296], ["N", 0.4994, 0.0293, 0.9549], ["Sc", 0.2963, 0.3189, 0.6603], ["O", 0.1856, 0.3508, 0.9624], ["La", 0.8192, 0.4277, 0.8799], ["La", 0.1336, 0.1829, 0.7872], ["O", 0.347, 0.9118, 0.7694], ["La", 0.5234, 0.1053, 0.8515], ["Sc", 0.6832, 0.5482, 0.6583], ["O", 0.3634, 0.6795, 0.7542], ["O", 0.9082, 0.6932, 0.9619], ["Sc", 0.3555, 0.5125, 0.9425], ["O", 0.3198, 0.1647, 0.6404], ["O", 0.5548, 0.9188, 0.8663], ["O", 0.5224, 0.4243, 0.7844], ["O", 0.6827, 0.8038, 0.962], ["O", 0.7807, 0.1213, 0.6387], ["O", 0.1536, 0.3455, 0.6414], ["La", 0.4679, 0.1617, 0.7739], ["O", 0.6872, 0.3414, 0.9573], ["O", 0.2371, 0.1099, 0.9084], ["Sc", 0.8223, 0.9672, 0.9417], ["O", 0.7864, 0.5829, 0.6949], ["O", 0.6076, 0.1912, 0.8993], ["O", 0.028, 0.8571, 0.6936], ["O", 0.0323, 0.3335, 0.708], ["Sc", 0.4638, 0.6379, 0.6653], ["Sc", 0.1969, 0.7355, 0.8634], ["N", 0.8583, 0.1563, 0.9586], ["N", 0.2475, 0.1075, 0.7558], ["O", 0.6453, 0.3575, 0.8432], ["O", 0.9097, 0.0982, 0.7721], ["O", 0.4727, 0.9898, 0.6447], ["O", 0.9955, 0.5251, 0.6424], ["O", 0.4844, 0.4555, 0.9622], ["O", 0.3209, 0.8225, 0.8275], ["O", 0.3674, 0.3713, 0.8471], ["O", 0.1333, 0.8816, 0.8554], ["La", 0.8732, 0.7639, 0.8544], ["O", 0.4264, 0.7435, 0.6945], ["Sc", 0.57, 0.4683, 0.8265], ["Sc", 0.751, 0.0534, 0.7984], ["Sc", 0.444, 0.5094, 0.8815], ["O", 0.3833, 0.9654, 0.7032], ["O", 0.6427, 0.077, 0.7667], ["O", 0.6593, 0.361, 0.6425], ["Sc", 0.5066, 0.7517, 0.8405], ["La", 0.07, 0.2228, 0.9232], ["La", 0.2303, 0.5338, 0.7174], ["O", 0.9388, 0.2874, 0.89], ["O", 0.4807, 0.4854, 0.64], ["O", 0.1619, 0.839, 0.6444]]}, "definitions": "The barrier for holes is the channel's valence edge less the insulator's, and that for electrons is the insulator's conduction edge less the channel's. By our own rule, the glass's valence edge passes over one filled level for every 20 anions, which in oxides usually puts it 0.2 to 0.7 eV under the highest, and with nitrogen can put it further. Its conduction edge passes over up to as many empty levels that are spread over fewer than ten atoms.", "run_times": ["r²SCAN and HSE06 on the channel's crystal (4 atoms): 11 s on 16 vCPUs (Intel Xeon).", "melt, quench and vibrations of the glass with PET-MAD, 6 runs (97 atoms): 1,010 to 1,946 s each on 4 vCPUs (AMD EPYC, Intel Xeon).", "r²SCAN relaxation of the glass in the DFT code, 6 runs (97 atoms): 165 to 887 s each on 16 vCPUs (Intel Xeon).", "levels of the glass in the DFT code, once with HSE06 and twice with dielectric-dependent PBE0, 6 runs (97 atoms): 393 to 632 s each on 16 vCPUs (Intel Xeon).", "melt and quench of the insulator on the channel with PET-MAD, 10 runs (279 atoms): 744 to 1,573 s each on 16 vCPUs (AMD EPYC, Intel Xeon).", "r²SCAN relaxation of the stack in the DFT code, 10 runs (369 atoms): 526 to 1,465 s each on 16 vCPUs (AMD EPYC, Intel Xeon)."]}